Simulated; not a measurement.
{"formula": "Y5Mg4Cu", "space_group": "P4/mmm", "property": "magnetic ordering temperature, exchange couplings and magnons", "method": {"name": "r²SCAN linear response, with a classical Monte Carlo", "program": "The DFT code and UppASD 6.0.2"}, "notes": ["The spins are turned slightly, with all the electrons free to relax, and the energy is mapped on E = −Σ J e·e over pairs of unit vectors, so a positive J favours parallel spins.", "The model leaves out anisotropy, which can hold a collinear order against a small gain.", "The Curie–Weiss temperature is much rougher than an ordering temperature, and can have the wrong sign where couplings compete.", "A coupling's neighbours are the number of such pairs that an atom of its first site has, on average.", "An element's sites are numbered as they come in the structure."], "caution": "Some of these results are doubtful; see the notes after them.", "values": {"curie_temperature_K": null, "mean_field_temperature_K": null, "curie_weiss_temperature_K": 44, "model_keeps_the_order": false, "magnon_bandwidth_meV": null, "mean_spins_with_what_they_induce_μB": {"Y1": 0.16, "Y2": 0.32}, "chief_couplings": [{"pair": "Y1–Y1", "distance_Å": 3.67, "neighbours": 4, "J_meV": 0.44}, {"pair": "Y2–Y2", "distance_Å": 3.67, "neighbours": 4, "J_meV": 2.32}, {"pair": "Y2–Y2", "distance_Å": 5.19, "neighbours": 4, "J_meV": -0.64}, {"pair": "Y2–Y2", "distance_Å": 8.07, "neighbours": 1, "J_meV": -0.64}, {"pair": "Y2–Y2", "distance_Å": 8.2, "neighbours": 8, "J_meV": 0.45}, {"pair": "Y2–Y2", "distance_Å": 13.57, "neighbours": 4, "J_meV": 0.06}, {"pair": "Y1–Y2", "distance_Å": 4.04, "neighbours": 2, "J_meV": 0.23}, {"pair": "Y1–Y2", "distance_Å": 5.45, "neighbours": 8, "J_meV": -0.38}]}, "structure": {"cell": {"a": 3.667, "c": 19.487}, "sites": [["Y", "1a", 0, 0, 0], ["Y", "2g", 0, 0, 0.2072], ["Y", "2g", 0, 0, 0.4162], ["Mg", "2h", 0.5, 0.5, 0.1038], ["Mg", "2h", 0.5, 0.5, 0.3095], ["Cu", "1d", 0.5, 0.5, 0.5]], "relaxed_in": "r²SCAN", "starting_structure": "a calculated one from the Alexandria database"}, "ground_state": {"method": "r²SCAN", "program": "dft", "energy_above_hull_meV_per_atom": 21, "magnetic_order": "ferromagnetic", "kind_of_order_is_decided_in_this_method": false}, "notes_on_the_results": {"notes": ["No d or f shell in it has a moment of over 0.25 μB, so the model takes the atoms with the largest moments for its spins. Such moments needn't act as rigid spins, so its temperatures may be far off.", "In this calculation it is a metal.", "All of one atom's couplings add up to: Y1 +2.77, Y2 +12.6 meV. The model fades them out between 12 and 24 Å, and each sum is of the faded ones, though the chief couplings are given whole. Couplings that aren't listed change these sums markedly.", "Cooled in UppASD, the model ends in a spiral or canted state, 0.13 meV per spin below this order. That gain is 2.8% of the cooled state's energy. In that state the Y1–Y2 pairs at 5.45 Å that are parallel in this order have a mean cosine of +0.64, and the Y2–Y2 pairs at 8.07 Å that are parallel in this order have a mean cosine of −0.17.", "In a classical Monte Carlo (UppASD) the cooled state orders at 40 K, against 51 K in mean field. Since that state isn't the collinear order that was calculated, neither of its temperatures is given as a value. Couplings from small turns may not hold so far from the calculated order, so they suggest only that turning some spins would lower it. In one direction its order has next to no stiffness, since its layers or chains are hardly coupled or since couplings cancel, and a lone layer or chain of such spins never quite orders. So the Monte Carlo's figure is only an estimate: the temperature at which the order spreads across the finite sample that was simulated, or across one of its layers. Whether and where the real crystal orders would depend on its anisotropy and on quantum fluctuations, which are left out.", "The response is on a k-mesh of 400 points, with a smearing of 0.1 eV.", "A metal's distant couplings converge slowly. In our test on 142 metals of up to 16 atoms, by the force theorem, a k-mesh 1.5 times as fine, with the couplings faded out by 36 Å, changed the mean-field temperature by a median 1%. It changed those stiffnesses and magnon speeds that we would give as values by a median 3%, and one in ten by over 14%, and it reversed the order's stability against small turns in 9 of the metals.", "The remaining notes are on the crystal's structure and ground state.", "The magnetic order is undecided, since a rougher run with opposed spins, which are slight within the atomic spheres, ended near or below parallel spins and wasn't followed up. DFT often gives a metal weak moments that the real one lacks, so this one's may not be real."]}, "run_times": {"this_property": ["r²SCAN single point (10 atoms, 64 k-points, spin-polarised, light settings): 12 s on 4 vCPUs (AMD EPYC).", "r²SCAN single point with exchange couplings (10 atoms, 400 k-points, spin-polarised): 17 min on 16 vCPUs (Intel Xeon).", "UppASD, classical Heisenberg Monte Carlo temperature scan with the model's ground state (3 spins and 1,007 couplings per cell, supercells of some thousands of spins): 12 min on 2 vCPUs (Intel Xeon).", "Together these used 5.0 vCPU-hours."]}}